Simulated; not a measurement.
{"formula": "BaSrCu2Se2F2", "space_group": "P4mm", "property": "band gap under pressure", "method": {"name": "r²SCAN, from cells of slightly less and more volume with the shape and atoms relaxed, at 0 K", "program": "dft", "known_error": "In our tests of r²SCAN on nine mostly stiff crystals without moments, the gap's dE/d ln V was on average 1.0 eV from the measured one and its dE/dP 7 meV per GPa, though a soft crystal's error per GPa can be many times that."}, "notes": ["The remaining notes are on the crystal's structure and ground state.", "r²SCAN puts Cu's and Ag's filled d levels too high, so such a compound's gap is typically 0.6 to 1.1 eV too narrow, and can close."], "caution": "Some of these results are doubtful; see the notes after them.", "values": {"gap_slope_with_pressure_meV_per_GPa": 78.7, "gap_slope_with_log_volume_eV": -4.94, "least_direct_gap_slope_with_log_volume_eV": -4.94, "hydrostatic_bulk_modulus_GPa": 62.7}, "structure": {"cell": {"a": 4.134, "c": 9.022}, "sites": [["Ba", "1a", 0, 0, 0], ["Sr", "1b", 0.5, 0.5, 0.3323], ["Cu", "2c", 0.5, 0, 0.659], ["Se", "1a", 0, 0, 0.501], ["Se", "1b", 0.5, 0.5, 0.8199], ["F", "2c", 0.5, 0, 0.1803]], "relaxed_in": "r²SCAN", "starting_structure": "a calculated one from the Open Quantum Materials Database"}, "ground_state": {"method": "r²SCAN", "program": "dft", "energy_above_hull_meV_per_atom": 6, "band_gap_eV": 1.81, "magnetic_order": "none"}, "notes_on_the_results": {"notes": ["With 2% less and more volume (steps of 0.02 in ln V), and the shape and atoms relaxed, the pressure changes by +1.31 and −1.20 GPa, which is a bulk modulus of 62.7 GPa. Each 1% of volume changes a by 0.28% and c by 0.43%.", "The r²SCAN gap changes by +99 meV when squeezed and by −98 meV when stretched, so dE/d ln V is −4.94 eV and dE/dP is 78.7 meV per GPa.", "The gap stays direct, so the least direct gap has nearly the same slope.", "Its elastic constants didn't settle whether the structure is mechanically stable, and these results are for it with its symmetry kept."]}, "run_times": {"this_property": ["r²SCAN relaxation in a fixed cell, 5 runs (8 atoms, 256 k-points): from 21 s (1 step) to 43 s (4 steps) on 4 vCPUs (AMD EPYC), summing to 2.7 min.", "r²SCAN single point with band energies, 3 runs (8 atoms, 64 k-points, bands at 24 k-points): 12 to 13 s each on 4 vCPUs (AMD EPYC), summing to 38 s.", "Together these used 13 vCPU-minutes."]}}